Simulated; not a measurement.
{"formula": "Ra3Am2MoO9", "space_group": "P-3m1", "property": "magnetic ground state among collinear orders", "method": {"name": "r²SCAN", "program": "dft", "known_error": "On compounds of Ce, Yb and the actinides in our tests, it told rightly whether a magnet has a net moment or is an antiferromagnet in 29 of 41, and gave moments to 30 of 43 that have no magnetic order."}, "notes": ["The moments are spins alone, and a site's is that within a sphere whose radius is about 0.4 of its atom's shortest bond. That holds only a third to three quarters of a 4d or 5d ion's spin.", "A label such as O1 counts that element's sites, in the structure's order.", "The values with spin–orbit coupling rest on a further run, with no atom moved and the spins started along c. All the others leave it out.", "The polarisation is averaged over about 0.1 eV.", "Nearly all the compounds of Am and Ra from which the hull is built are copies of like elements' compounds, so a missing competing phase is likelier than usual.", "A partly filled 5f shell has several states in r²SCAN, and a calculation can end in one that is up to 0.1 eV per atom above the lowest, with another gap and another ranking of the magnetic orders. In our tests against measurement, r²SCAN bound trivalent americium too weakly, by about 0.8 eV for each Am atom, and tetravalent by 0.4. So it can make americium divalent where it really isn't.", "The moments on americium are the spins alone, without the orbital moment. In trivalent americium, the usual kind, the orbital moment cancels the spin, so americium may really have no moment.", "Without a U, r²SCAN can turn an insulating oxide or halide with moments into a metal.", "r²SCAN can give a metal moments that are too large, or that the real one lacks, and can choose the wrong order."], "caution": "Some of these results are doubtful; see the notes after them.", "structure": {"cell": {"a": 6.133, "c": 7.604}, "sites": [["Ra", "1a", 0, 0, 0], ["Ra", "2d", "1/3", "2/3", 0.3326], ["Am", "2d", "1/3", "2/3", 0.8256], ["Mo", "1b", 0, 0, 0.5], ["O", "3e", 0.5, 0, 0], ["O", "6i", 0.1514, 0.8486, 0.6465]], "relaxed_in": "r²SCAN", "starting_structure": "a guess, made by putting other elements into another crystal's structure, with its cell estimated from like compounds, by learned potentials and a fit to DFT's volumes"}, "values": {"magnetic_order": "ferromagnetic", "kind_of_order_is_decided_in_this_method": true, "net_moment_μB_per_formula_unit": 12.0, "magnetisation_T": 0.56, "site_moments_μB": {"Am": 5.1, "Mo": 0.32, "O1": -0.08}, "spin_polarisation_at_fermi_level_percent": 100, "whole_band_gap_of_the_insulating_spin_eV": 3.18, "with_spin_orbit": {"sizes_of_spin_moments_μB": {"Am": 4.88, "Mo": 0.38}, "net_spin_moment_μB_per_formula_unit": 11.66}, "without_it_on_the_same_k_points": {"sizes_of_spin_moments_μB": {"Am": 5.1, "Mo": 0.32}, "net_spin_moment_μB_per_formula_unit": 12.0}, "list_of_orders": [{"order": "parallel spins", "energy_meV_per_magnetic_atom": 0}, {"order": "spins opposed in none of the Am–Am pairs at 4.42 Å and all at 6.09 Å", "energy_meV_per_magnetic_atom": 24}, {"order": "spins opposed in 1/6 of the Am–Am pairs at 4.42 Å and 1/3 at 6.09 Å", "energy_meV_per_magnetic_atom": 25}, {"order": "spins opposed in 1/3 of the Am–Am pairs at 4.42 Å and 2/3 at 6.09 Å", "energy_meV_per_magnetic_atom": 49}, {"order": "spins opposed in all of the Am–Am pairs at 4.42 Å and none at 6.09 Å", "energy_meV_per_magnetic_atom": 107}]}, "ground_state": {"method": "r²SCAN", "program": "dft", "energy_above_hull_meV_per_atom": 14}, "notes_on_the_results": {"notes": ["By their coarse meshes of k-points, the list's energies can be several meV off.", "The pairs that O bridges at over 140° are Am–O–Mo at 4.32 Å (180°); and Am–O–Am at 4.42 Å (180°).", "This is the lowest state found from 14 collinear starts. The list's distances and energies, per Am, are from rougher runs with fewer k-points, on the structure relaxed from parallel spins. With the two compared states relaxed and with the full k-points, the best other state (spins opposed in 1/6 of the pairs at 4.42 Å and 1/3 at 6.09 Å) lies 7.0 meV per Am higher. The list leaves out further states, from +56 up.", "It is a half-metal, with its gap in the minority spin. r²SCAN puts the filled 5f levels of americium too high and the empty ones too low, which can close a gap, and then makes its magnetic order and spin polarisation unreliable.", "Spin–orbit coupling takes the ground state's density of states at the Fermi level from 0.31 to 0.49 per eV per atom."]}}